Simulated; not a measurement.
{"formula": "YRhPtAu", "space_group": "Pmmm", "property": "relaxed structure and formation energy", "method": {"name": "r²SCAN", "program": "dft", "known_error": "On alloys and other crystals with few anions or none in our tests, it missed measured formation enthalpies by 0.05 eV per atom and volumes by 1.5% on average. Its competing phases and elements may have used any of our builds. Put on one zero, their energies agreed within 0.13 meV per atom in nine of ten, but about one magnetic run in fifty ended in another state."}, "notes": ["A learned potential took the relaxation's first steps, and DFT finished it. No distortion of lower symmetry was looked for, except any that an order of spins or orbitals brings, so the crystal may be unstable against one.", "The values with spin–orbit coupling rest on a further run, with no atom moved. All the others leave it out.", "The hull is built from a list of measured and predicted phases of these elements, in the same method. Most of those were relaxed by a learned potential and then loosely by DFT, which in a few left the potential's cell as it was.", "In our tests the cohesive energies of 22 transition metals missed by 0.4 eV per atom on average, and a compound carries its elements' errors in proportion.", "The states at the Fermi level are averaged over about 0.1 eV.", "The formation energy is relative to hcp Y (ferromagnetic in r²SCAN, unlike the real metal; the moments lower that metal by about 40 meV per Y atom), fcc Rh, fcc Pt and fcc Au.", "Our list of phases has no other structure of this formula, so none was compared."], "values": {"formation_energy_eV_per_atom": -0.81, "energy_above_hull_meV_per_atom": 11, "cohesive_energy_eV_per_atom": 5.48, "band_gap_eV": 0.0, "states_at_fermi_level_per_eV_per_atom": 0.59, "unenhanced_sommerfeld_coefficient_mJ_per_K2_per_mol_of_atoms": 1.39, "density_g_per_cm3": 13.9, "volume_Å3_per_atom": 17.44, "magnetic_order": "none", "formation_energy_with_spin_orbit_eV_per_atom": -0.802, "band_gap_with_spin_orbit_eV": 0.0, "states_at_fermi_level_with_spin_orbit_per_eV_per_atom": 0.63, "dimensions_of_bonding": 3, "is_polar": false, "nearest_neighbours_Å": {"Pt–Au": 2.88, "Y–Rh": 2.88}, "neighbours": {"Y": "4 Rh at 2.88 Å, 4 Pt at 2.90 Å and 4 Au at 2.96 Å [cuboctahedron]", "Rh": "4 Y at 2.88 Å, 4 Au at 2.90 Å and 4 Pt at 2.96 Å [cuboctahedron]", "Pt": "4 Au at 2.88 Å, 4 Y at 2.90 Å and 4 Rh at 2.96 Å [cuboctahedron]", "Au": "4 Pt at 2.88 Å, 4 Rh at 2.90 Å and 4 Y at 2.96 Å [cuboctahedron]"}, "shortest_distances_of_other_pairs_Å": {"Y–Y": 3.99, "Rh–Rh": 3.99, "Pt–Pt": 3.99, "Au–Au": 3.99}, "lowest_mixture_of_other_formulas": [{"formula": "YRh2Pt", "space_group": "R-3m", "share_of_atoms": 0.5, "formation_energy_eV_per_atom": -0.774, "structure_is_by_analogy": true}, {"formula": "YAu3", "space_group": "Pmmn", "share_of_atoms": 0.3, "formation_energy_eV_per_atom": -0.759, "structure_is_from": "the Materials Project"}, {"formula": "Y2Pt5Au", "space_group": "Pbam", "share_of_atoms": 0.2, "formation_energy_eV_per_atom": -1.029, "structure_is_from": "Alexandria"}], "energy_above_that_mixture_meV_per_atom": 11}, "structure": {"cell": {"a": 3.99, "b": 4.147, "c": 4.216}, "sites": [["Y", "1a", 0, 0, 0], ["Rh", "1f", 0.5, 0.5, 0], ["Pt", "1d", 0.5, 0, 0.5], ["Au", "1g", 0, 0.5, 0.5]], "relaxed_in": "r²SCAN", "before_relaxation": {"source": "a calculated one from the Alexandria database", "space_group": "Pmmm", "cell": {"a": 4.014, "b": 4.194, "c": 4.255}, "sites": [["Y", "1a", 0, 0, 0], ["Rh", "1f", 0.5, 0.5, 0], ["Pt", "1d", 0.5, 0, 0.5], ["Au", "1g", 0, 0.5, 0.5]]}}, "notes_on_the_results": {"notes": ["No lower state came from starting with parallel or opposed spins."]}, "run_times": {"relaxation_and_ground_state": ["The learned potential PET-MAD, first guess at the structure, which DFT may not use (4 atoms): 16 s on 4 vCPUs (AMD EPYC).", "r²SCAN single point, 9 runs: from 6 s (4 atoms, 432 k-points, light settings) to 18 s (8 atoms, 216 k-points, spin-polarised, light settings) on 4 vCPUs (AMD EPYC), summing to 1.8 min.", "r²SCAN relaxation (4 atoms, 560 k-points, 5 steps): 13 s on 4 vCPUs (AMD EPYC).", "r²SCAN relaxation (4 atoms, 2,904 k-points, 5 steps): 13 s on 16 vCPUs (AMD EPYC).", "r²SCAN single point with band energies (4 atoms, 640 k-points, bands at 498 k-points): 14 s on 4 vCPUs (AMD EPYC).", "r²SCAN single point with density of states (4 atoms, 2,000 k-points): 19 s on 4 vCPUs (AMD EPYC).", "r²SCAN+SOC single point with density of states (4 atoms, 2,000 k-points): 21 s on 16 vCPUs (AMD EPYC).", "Together these used 20 vCPU-minutes."]}}